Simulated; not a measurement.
{"formula": "Bi2MnTe4", "space_group": "R-3m", "property": "the optical frequencies, with the atoms that move in each", "method": {"name": "lattice dynamics at Γ, starting from the crystal as relaxed in RPBE", "program": "our DFT code", "run_in": "RPBE", "as_run": ["Our DFT code calculated the vibrations at Γ by perturbation theory in RPBE, for the relaxed crystal, in its magnetic order and averaged over that order's domains."], "in_general": "The harmonic frequencies at the zone centre of the primitive cell are calculated in the ground state's own method and magnetic order, for a metal or an insulator. They leave out the longitudinal shift, anharmonicity and the rest of the zone, so they can't show that a crystal is stable. Against 15 or more crystals' measurements, r²SCAN's and HSE06's highest frequency was typically 2 or 3% off, more if soft. Our DFT code gives the force constants, or VASP the forces on displaced atoms, from which our own scripts take them. The scripts impose the crystal's symmetry and the acoustic sum rule, and find the modes."}, "notes": ["Our DFT code calculated the vibrations at Γ by perturbation theory in RPBE, for the relaxed crystal, in its magnetic order and averaged over that order's domains."], "caution": "Some of these results are doubtful; see the notes after them.", "values": {"lowest_optical_vibration_at_Γ_in_cm⁻¹": 23, "highest_vibration_at_Γ_without_the_longitudinal_shift_in_cm⁻¹": 143}, "structure": {"cell": {"a": 4.399, "c": 49.605}, "sites": [["Bi", "6c", 0, 0, 0.4086], ["Mn", "3a", 0, 0, 0], ["Te", "6c", 0, 0, 0.1103], ["Te", "6c", 0, 0, 0.3022]], "relaxed_in": "RPBE", "starting_structure": "a measured one from the Crystallography Open Database"}, "notes_on_the_results": {"notes": ["Optical vibrations at Γ in cm⁻¹, each with the element that has the largest share of its kinetic energy: 23 (×2, 60% Bi), 37 (53% Bi), 49 (×2, 56% Te), 56 (×2, 78% Te), 81 (78% Te), 84 (×2, 48% Te), 99 (×2, 82% Te), 106 (99% Te), 112 (×2, 46% Mn), 133 (53% Mn), 142 (54% Te), 143 (37% Te). In a polar crystal these are the transverse frequencies.", "Each element's frequency in cm⁻¹, if one of its atoms moved in every primitive cell, all in step, with the other atoms held, as a root mean square over sites and directions: Bi 72, Mn 107 and Te 83. The root mean square of all the frequencies at Γ, with the three acoustic ones as zero, is 84 cm⁻¹."], "on_the_method": {"caveats": ["Its layers, chains or molecules are all but unbound in this functional, so its volume probably depends on where the relaxation stopped."]}}, "run_times": {"this_calculation": ["Our DFT code, RPBE DFPT Γ-point phonons with their ground state, 2 runs (14 atoms, spin-polarised): 39 min (49 k-points) and 4.6 h (192 k-points) on 16 vCPUs (AMD EPYC)."]}}